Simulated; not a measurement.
{"formula": "AcMgZn2In", "space_group": "I-4m2", "property": "plasma frequency and Fermi velocity", "method": {"name": "r²SCAN", "program": "The DFT code and BoltzTraP2 26.3.1", "known_error": "In our tests on 28 metals, its plasma frequencies missed the measured ones by 13% in the median and were mostly too high, most of all in the magnets Fe and FeSn, at 1.7 and 2.6 times the measured."}, "notes": ["BoltzTraP2 interpolated the bands from 399 irreducible k-points. The sums over the Fermi surface are at 300 K, without spin–orbit coupling. The plasma frequency is Drude's, unscreened. All electrons are taken to have one mean free path λ, which isn't calculated. Correlations that make electrons heavier are left out."], "values": {"plasma_frequency_eV": 4.55, "rms_fermi_velocity_1e5_m_per_s": 6.4, "resistivity_times_mean_free_path_1e-16_ohm_m2": 16.3, "lowest_plasma_frequency_eV": 4.52, "highest_plasma_frequency_eV": 4.6, "resistivity_times_mean_free_path_along_best_axis_1e-16_ohm_m2": 16.1, "resistivity_times_mean_free_path_along_worst_axis_1e-16_ohm_m2": 16.6}, "structure": {"cell": {"a": 4.517, "c": 11.639}, "sites": [["Ac", "2a", 0, 0, 0], ["Mg", "2c", 0, 0.5, 0.25], ["Zn", "4e", 0, 0, 0.3922], ["In", "2d", 0, 0.5, 0.75]], "relaxed_in": "r²SCAN", "starting_structure": "a calculated one from the Alexandria database"}, "ground_state": {"method": "r²SCAN", "program": "dft", "energy_above_hull_meV_per_atom": 0, "magnetic_order": "none"}, "notes_on_the_results": {"notes": ["The plasma frequency is 4.52 eV in the ab plane and 4.60 along c, with a root mean square of 4.55. On their own k-mesh, these sums have 0.46 states per eV and atom at the Fermi level.", "The resistivity times λ is 16.1 × 10⁻¹⁶ Ω m² in the ab plane and 16.6 along c, with a harmonic mean of 16.3."]}, "run_times": {"this_property": ["r²SCAN single point with band energies, 4 runs (5 atoms, 400 k-points): from 32 s (bands at 66 k-points) to 74 s (bands at 320 k-points) on 4 vCPUs (Intel Xeon), summing to 3.6 min.", "r²SCAN single point with band energies (5 atoms, 400 k-points, bands at 399 k-points): 14 s on 16 vCPUs (Intel Xeon).", "BoltzTraP2, band interpolation and Boltzmann transport, 3 runs (5 atoms, 5 bands): from 6 s (66 irreducible k-points) to 8 s (399 irreducible k-points) on 4 vCPUs (AMD EPYC), summing to 20 s.", "Together these used 20 vCPU-minutes."]}}